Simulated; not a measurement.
{"formula": "C14H20N6NiS4", "space_group": "P-1", "property": "Bader charges", "method": {"name": "r²SCAN+rVV10, with Bader's analysis of the density", "program": "our DFT code", "known_error": "In our tests on over 100 crystals, our DFT code's and VASP's mean charges of an element differed by 0.01 e in the median, and by about 0.3 e at most, in perchlorates, where our DFT code's match a calculation with all the electrons."}, "notes": ["Sites are numbered by element in the order of the structure's list, and are given only where an element's atoms differ by 0.05 e or more.", "A Bader charge is not an oxidation state: in a salt it's usually smaller, and in an alloy it also counts how the atoms share the space.", "Our own script averages the atoms' charges, and gives any maximum of the density on a bond between two like atoms of a non-metal or metalloid to those atoms."], "caution": "The crystal's structure or ground state is in some doubt; see the notes after the results.", "values": {"mean_charges_e": {"Ni": 0.52, "C": 0.36, "N": -1.23, "H": 0.12, "S": -0.15}, "charges_of_unlike_sites_e": {"C1": 0.93, "C2": -0.02, "C3": -0.02, "C4": 0.92, "C5": 0.25, "C6": 0.24, "C7": 0.25, "N1": -1.31, "N2": -1.09, "N3": -1.28, "H1": 0.47, "H2": 0.08, "H3": 0.08, "H4": 0.09, "H5": 0.09, "H6": 0.09, "H7": 0.06, "H8": 0.07, "H9": 0.08, "H10": 0.07}, "mean_basin_volumes_Å3": {"Ni": 13.1, "C": 9.9, "N": 17.7, "H": 5.8, "S": 27.2}}, "structure": {"cell": {"a": 7.312, "b": 8.394, "c": 9.994, "alpha": 65.17, "beta": 64.55, "gamma": 85.38}, "sites": [["Ni", "1a", 0, 0, 0], ["C", "2i", 0.0513, 0.7038, 0.7111], ["C", "2i", 0.0619, 0.8285, 0.7682], ["C", "2i", 0.1655, 0.9953, 0.6629], ["C", "2i", 0.2699, 0.0508, 0.4923], ["C", "2i", 0.3294, 0.8344, 0.228], ["C", "2i", 0.377, 0.5219, 0.3071], ["C", "2i", 0.3967, 0.7057, 0.0334], ["N", "2i", 0.0398, 0.599, 0.6666], ["N", "2i", 0.2995, 0.6734, 0.2089], ["N", "2i", 0.3576, 0.1021, 0.3509], ["H", "2i", 0.1454, 0.6394, 0.2539], ["H", "2i", 0.2469, 0.806, 0.3569], ["H", "2i", 0.2703, 0.9425, 0.156], ["H", "2i", 0.293, 0.4964, 0.4356], ["H", "2i", 0.3535, 0.4066, 0.2906], ["H", "2i", 0.3417, 0.8209, 0.9651], ["H", "2i", 0.353, 0.5906, 0.0249], ["H", "2i", 0.4918, 0.865, 0.1867], ["H", "2i", 0.4387, 0.2717, 1.0122], ["H", "2i", 0.461, 0.4419, 0.7367], ["S", "2i", 0.0615, 0.2333, 0.0222], ["S", "2i", 0.1719, 0.1458, 0.7383]], "relaxed_in": "r²SCAN+rVV10", "starting_structure": "a measured one from the Crystallography Open Database"}, "ground_state": {"method": "r²SCAN+rVV10", "program": "our DFT code", "energy_above_hull_meV_per_atom": 240, "magnetic_order": "none"}, "notes_on_the_results": {"notes": ["The basins leave out 3% of the cell, where the density is under 0.001 electrons per bohr³.", "The remaining notes are on the crystal's structure and ground state.", "Its volume ends 6% smaller than in the measured structure from which it began. The calculation leaves out thermal and zero-point expansion.", "In our tests on crystals of molecules, so narrow a gap in r²SCAN+rVV10 was typically 40 to 50% narrower than HSE06's."]}, "run_times": {"this_property": ["Our DFT code, r²SCAN+rVV10 single point with Bader charges (45 atoms, 96 k-points): 45 s on 16 vCPUs (AMD EPYC)."]}}